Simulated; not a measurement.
{"formula": "MgNi4Sn", "space_group": "F-43m", "property": "plasma frequency and Fermi velocity", "method": {"name": "r²SCAN", "program": "The DFT code and BoltzTraP2 26.3.1", "known_error": "In our tests on 28 metals, its plasma frequencies missed the measured ones by 13% in the median and were mostly too high, most of all in the magnets Fe and FeSn, at 1.7 and 2.6 times the measured."}, "notes": ["BoltzTraP2 interpolated the bands from 104 irreducible k-points. The sums over the Fermi surface are at 300 K, without spin–orbit coupling. The plasma frequency is Drude's, unscreened. All electrons are taken to have one mean free path λ, which isn't calculated. Correlations that make electrons heavier are left out."], "structure": {"cell": {"a": 6.8}, "sites": [["Mg", "4a", 0, 0, 0], ["Ni", "16e", 0.6249, 0.6249, 0.6249], ["Sn", "4c", 0.25, 0.25, 0.25]], "relaxed_in": "r²SCAN", "starting_structure": "a calculated one from the Alexandria database"}, "values": {"plasma_frequency_eV": 4.23, "rms_fermi_velocity_1e5_m_per_s": 2.95, "resistivity_times_mean_free_path_1e-16_ohm_m2": 8.51}, "ground_state": {"method": "r²SCAN", "program": "dft", "energy_above_hull_meV_per_atom": 61, "magnetic_order": "none"}, "notes_on_the_results": {"notes": ["On their own k-mesh, these sums have 1.03 states per eV and atom at the Fermi level."]}, "run_times": {"this_property": ["r²SCAN single point with band energies, 3 runs (6 atoms, 8×8×8 k-mesh): from 8 s (bands at 104 k-points) to 27 s (bands at 320 k-points) on 4 vCPUs (AMD EPYC), summing to 44 s.", "BoltzTraP2, band interpolation and Boltzmann transport, 2 runs (6 atoms, 6 bands): 4 s (104 irreducible k-points) and 5 s (45 irreducible k-points) on 4 vCPUs.", "Together these used 3.5 vCPU-minutes."]}}